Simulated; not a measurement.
{"formula": "Rb2UBr2Cl4", "space_group": "C2/m", "property": "Bader charges", "method": {"name": "r²SCAN+U (U = 1 eV on uranium), with Bader's analysis of the density", "program": "our DFT code", "known_error": "In our tests on over 100 crystals, our DFT code's and VASP's mean charges of an element differed by 0.01 e in the median, and by about 0.3 e at most, in perchlorates, where our DFT code's match a calculation with all the electrons."}, "notes": ["A Bader charge is not an oxidation state: in a salt it's usually smaller, and in an alloy it also counts how the atoms share the space.", "Our own script averages the atoms' charges, and gives any maximum of the density on a bond between two like atoms of a non-metal or metalloid to those atoms.", "The values leave out spin–orbit coupling.", "The remaining notes are on the crystal's structure and ground state.", "The ground state's moments on uranium are the spins alone, without the orbital moments that spin–orbit coupling brings. The real moments on uranium, and their order, may be quite different, or they may vanish.", "An order of f orbitals can distort a crystal far more here than it really does.", "In our tests on UO₂, CeO₂ and CeF₃, the gap in r²SCAN+U was about 1 to 3 eV too narrow (against the measured gaps in Chen and Kaltsoyannis, J. Phys. Chem. C 126, 11426, 2022; Lukens et al., Chemical Science, 2023; and Itoh et al., Journal of Luminescence, 2009).", "With spin–orbit coupling a gap in r²SCAN+U is usually too narrow, so it needn't be nearer the real one than the gap without.", "r²SCAN+U can choose the wrong magnetic order, or give one to a crystal that really has none."], "caution": "The crystal's structure or ground state is in some doubt; see the notes after the results.", "structure": {"cell": {"a": 13.295, "b": 7.411, "c": 7.643, "beta": 124.1}, "sites": [["Rb", "4i", 0.2429, 0, 0.7167], ["U", "2a", 0, 0, 0], ["Br", "4i", 0.2513, 0, 0.1826], ["Cl", "8j", 0.0366, 0.2464, 0.276]], "relaxed_in": "r²SCAN+U (U = 1 eV on uranium)", "starting_structure": "a calculated one from the Alexandria database"}, "values": {"mean_charges_e": {"Rb": 0.89, "U": 2.36, "Br": -0.68, "Cl": -0.7}, "mean_basin_volumes_Å3": {"Rb": 30.6, "U": 19.1, "Br": 42.4, "Cl": 35.9}}, "ground_state": {"method": "r²SCAN+U", "program": "our DFT code", "energy_above_hull_meV_per_atom": 3, "magnetic_order": "ferromagnetic", "kind_of_order_is_decided_in_this_method": false}, "notes_on_the_results": {"notes": ["The remaining notes are on the crystal's structure and ground state.", "The crystal's relaxation moved far from the starting structure.", "The crystal's relaxation began in space group I4/mmm with 9 atoms in the primitive cell, and didn't keep that symmetry.", "The magnetic order is undecided, since the lowest states are too close to rank with confidence. The spins lie 7.4 Å or more apart and hardly couple, so they would be paramagnetic at all but the lowest temperatures.", "The gap depends on the order: in r²SCAN+U and on the same k-points, another state, with opposed spins and no net moment, has a gap that is 0.07 eV wider."]}, "run_times": {"this_property": ["Our DFT code, r²SCAN+U single point with Bader charges (9 atoms, 128 k-points, spin-polarised): 40 s on 16 vCPUs (Intel Xeon)."]}}